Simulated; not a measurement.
{"formula": "BiGaAl2O6", "space_group": "C2/c", "property": "band gap", "method": {"name": "HSE06, without phonons or spin–orbit coupling, but for the values that name the coupling", "program": "dft", "known_error": "In our tests on 56 compounds of Tl, Pb or Bi, HSE06 without spin–orbit coupling missed the measured gap by 0.5 eV on average, and was usually too wide."}, "notes": ["HSE06's band edges were sought on its k-mesh, at points where the ground state's bands lie at or near their edges, and where its own levels pointed to a narrower gap. So a place that symmetry doesn't fix is usually taken from those bands, and is only rough.", "The change that spin–orbit coupling makes to the gap is from HSE06 made self-consistent with it.", "In our tests on 16 gaps under 4 eV, HSE06 with the coupling was 0.2 eV narrower than measured on average, and it can be 1 eV narrower in an ionic crystal.", "Coordinates of k are in the reciprocal axes of the conventional cell."], "structure": {"cell": {"a": 8.661, "b": 10.683, "c": 6.055, "beta": 116.12}, "sites": [["Bi", "4e", 0, 0.1044, 0.25], ["Ga", "4e", 0, 0.7965, 0.25], ["Al", "8f", 0.1288, 0.4261, 0.1688], ["O", "8f", 0.1003, 0.2671, 0.059], ["O", "8f", 0.1199, 0.4514, 0.4595], ["O", "8f", 0.1317, 0.0782, 0.6875]], "relaxed_in": "r²SCAN", "starting_structure": "a calculated one from the Alexandria database"}, "values": {"band_gap_eV": 4.06, "gap_type": "indirect", "valence_top_at": "near k = (0.07, 1, −0.33)", "conduction_bottom_at": "near k = (0.64, 0.04, −0.11)", "least_direct_gap_eV": 4.14, "least_direct_gap_at": "near k = (0.73, 0.13, −0.14)", "band_gap_with_spin_orbit_eV": 3.55, "least_direct_gap_with_spin_orbit_eV": 3.61}, "ground_state": {"method": "r²SCAN", "program": "dft", "energy_above_hull_meV_per_atom": 112, "band_gap_eV": 3.22, "band_gap_with_spin_orbit_eV": 2.74, "magnetic_order": "none"}, "run_times": {"this_property": ["HSE06 single point with band energies, 2 runs (20 atoms): 20 s (18 k-points, bands at 4 k-points) and 26 s (3×3×3 k-mesh, bands at 9 k-points) on 16 vCPUs (AMD EPYC).", "HSE06+SOC single point with band energies (20 atoms, 18 k-points, bands at 4 k-points): 2.7 min on 16 vCPUs (AMD EPYC).", "Together these used 55 vCPU-minutes."]}}